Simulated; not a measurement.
{"formula": "CeNi2Si2", "space_group": "I4/mmm", "property": "magnetic moments under pressure", "method": {"name": "r²SCAN, from cells of slightly less and more volume with the shape and atoms relaxed, at 0 K", "program": "dft", "known_error": "In our tests of r²SCAN on three strongly magnetic metals, the net moment's fall with pressure was within 12% of the measured one in two of them, but three times too small in YFe₂, and in 29 crystals whose d ln m/d ln V was 1 or more, another meta-GGA found no magnetic order in half, and typically differed by a factor of two in the rest."}, "notes": ["The remaining notes are on the crystal's structure and ground state.", "A real form can lie above another if it is made at high pressure or temperature. DFT can also misrank two forms, as r²SCAN puts rutile above anatase, and hcp Co above bcc.", "r²SCAN leaves the 4f electron of trivalent Ce at the Fermi level, which can make an insulator a metal. A partly filled 4f shell has several states in r²SCAN, and a calculation can end in one that is up to 0.1 eV per atom above the lowest.", "r²SCAN can give a metal moments that are too large, or that the real one lacks, and can choose the wrong order."], "caution": "The crystal's structure or ground state is in some doubt; see the notes after the results.", "structure": {"cell": {"a": 4.031, "c": 9.452}, "sites": [["Ce", "2a", 0, 0, 0], ["Ni", "4d", 0, 0.5, 0.25], ["Si", "4e", 0, 0, 0.3704]], "relaxed_in": "r²SCAN", "starting_structure": "a measured one from the Crystallography Open Database"}, "values": {"log_moment_slope_with_log_volume": 4.17, "hydrostatic_bulk_modulus_GPa": 135}, "ground_state": {"method": "r²SCAN", "program": "dft", "energy_above_hull_meV_per_atom": 15, "magnetic_order": "ferromagnetic"}, "notes_on_the_results": {"notes": ["With 2% less and more volume (steps of 0.02 in ln V), and the shape and atoms relaxed, in the same magnetic order, the pressure changes by +2.85 and −2.54 GPa, which is a bulk modulus of 135 GPa. Each 1% of volume changes a by 0.35% and c by 0.29%.", "The integral of the spin density's size, which is 0.13 μB per atom, changes by −8.35% when squeezed and by +8.35% when stretched, so d ln m/d ln V is 4.17. The net moment changes by −0.032 and +0.037 μB per formula unit.", "The remaining notes are on the crystal's structure and ground state.", "The crystal lies 15 meV per atom above another structure of this formula, one built by analogy with a form of CePt₂Si₂, in space group P4/nmm."]}, "run_times": {"this_property": ["r²SCAN relaxation in a fixed cell, 7 runs (5 atoms, 1,152 k-points, spin-polarised): from 29 s (1 step) to 69 s (3 steps) on 16 vCPUs (AMD EPYC), summing to 5.5 min."]}}